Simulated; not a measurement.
{"formula": "AgZnRuF6", "space_group": "P-31c", "property": "lattice thermal conductivity", "of": {"temperature_K": 600}, "method": {"name": "the phonons' Boltzmann equation with three-phonon, four-phonon and isotope scattering but none by spins, and wave-like tunnelling between branches, on forces from r²SCAN", "program": "The DFT code, phono3py 4.13 and FourPhonon 1.3, with our own scripts for the force constants", "known_error": "Our test against measurement left out runs that failed such a check."}, "notes": ["The crystal is taken as perfectly ordered, and any mixing of its elements on one kind of site, as in a solid solution, would usually lower the conductivity, and greatly if their masses differ widely.", "The forces are those of the antiferromagnetic state that was calculated, at 0 K. Heat that the spins carry is left out, and so is their scattering of phonons. That scattering would lower the lattice's part, above all where the spins are disordered. In our test at 300 K, MnF₂, MnO and MnTe, and NiO and Fe₂O₃ with a U, came out at 0.7 to 1.4 times their measured conductivities, but Cr₂O₃ at 3.4 times.", "Wavevectors q are in the reciprocal axes of the conventional cell.", "The remaining notes are on the crystal's structure and ground state.", "r²SCAN can choose the wrong magnetic order, or give one to a crystal that really has none."], "caution": "Some of these results are doubtful; see the notes after them.", "values": {"conductivity_W_per_m_K": null}, "structure": {"cell": {"a": 5.374, "c": 10.236}, "sites": [["Ag", "2b", 0, 0, 0], ["Zn", "2c", "1/3", "2/3", 0.25], ["Ru", "2d", "2/3", "1/3", 0.25], ["F", "12i", 0.0048, 0.3593, 0.6473]], "relaxed_in": "r²SCAN", "starting_structure": "a calculated one from the Alexandria database"}, "ground_state": {"method": "r²SCAN", "program": "dft", "energy_above_hull_meV_per_atom": 54, "magnetic_order": "antiferromagnetic", "kind_of_order_is_decided_in_this_method": false}, "notes_on_the_results": {"notes": ["The conductivity isn't settled, since the fitted force constants miss the harmonic forces by 5.4%, where the limit is 5%. That is a failure of the fit, which in a magnet or a metal can come of the electrons changing their state as the atoms move.", "In displacements as large as thermal motion's at 600 K the cubic forces are 32.1% of the harmonic ones, and we trust force constants of the lattice at rest only up to 30%. Its phonons' widths are on average 16.1% of their frequencies, counting none as over 100%, where we trust this perturbation theory only up to 8%. The solution itself came to 0.92 W/(m K), as a mean over directions. That and the figures below may be far off, and count as no values. In our tests, crystals that were too anharmonic mostly came out at 0.4 to 0.9 times their measured conductivities, but CuI at 4 times. The force constants were fitted to the forces in 78 randomly displaced supercells, with Born charges found by perturbation theory with PBEsol+U, on the crystal as relaxed in that, with a U of 3.5 eV on Ru.", "By direction, the solution came to 1.08 W/(m K) in the plane of a and b, and 0.61 along c.", "The heat capacity is 2.80 MJ/(m³ K). In displacements as large as classical thermal motion's, the cubic forces are 32% of the harmonic ones. The strongest bonds set that figure, which says little of a loosely held atom. Over all the modes, most of which carry little heat, the phonons' widths are on average 16.1% of their frequencies. Four-phonon collisions make 23% of the scattering of those that carry the heat.", "Half of the heat is carried by phonons below 42 cm⁻¹, and nine tenths below 169, in a spectrum that reaches 529 and whose widest gap runs from 266 to 297. Half is carried by free paths of over 2.5 nm, in modes that hold 1.5% of the heat capacity. Half is carried by phonons that are faster than 1.5 km/s, and half by those that live longer than 1.3 ps. These medians follow whichever modes still carry the heat, so more scattering can raise them.", "By frequency, in steps of 50 cm⁻¹ from zero, the shares of the heat are 57, 27, 5, 5, 1 and 0%, with 5% above 300. By branch, counted from the lowest at each wavevector, the first 6 carry 16, 18, 21, 8, 7 and 8%, and the other 48 together 21%.", "These are the 8 modes with the largest shares of the heat on this mesh of 405 wavevectors, each with its number of equivalent wavevectors, its frequency, speed and lifetime, and their joint share: branch 3 at q = (1/9, 0, 0), ×6, 34 cm⁻¹, 4.2 km/s, 3.4 ps, 6.7%; branch 3 at q = (1/9, 0, 1/5), ×12, 40 cm⁻¹, 3.7 km/s, 2.0 ps, 5.2%; branch 2 at q = (1/9, 0, 1/5), ×12, 19 cm⁻¹, 1.9 km/s, 5.5 ps, 3.9%; branch 1 at q = (1/9, 0, 1/5), ×12, 15 cm⁻¹, 1.5 km/s, 6.7 ps, 2.7%; branch 2 at q = (1/9, 0, 0), ×6, 16 cm⁻¹, 2.1 km/s, 5.0 ps, 2.4%; branch 3 at q = (0, 0, 1/5), ×2, 20 cm⁻¹, 2.9 km/s, 8.6 ps, 2.4%; branch 1 at q = (1/9, 0, 0), ×6, 12 cm⁻¹, 1.5 km/s, 9.2 ps, 2.3%; branch 1 at q = (1/9, 0, 2/5), ×12, 22 cm⁻¹, 1.5 km/s, 5.9 ps, 2.0%. The modes nearest Γ also stand for the longer waves that the mesh misses, so their shares, and those of the lowest frequencies, depend on the mesh. The four-phonon rates are sampled at random, so the lifetime and share of a mode that is scattered mostly that way can be far off.", "It would be 14% higher without four-phonon scattering, the same with one isotope of each element, and the same by relaxation times, which treat every collision as resisting the flow. Tunnelling between modes gives 56% of it, or 0.52 W/(m K), which is left out of the shares of the heat above. Our own correction for the longest sound waves, which phono3py's mesh samples poorly, gives 5% of the conductivity. In grains of 100 nm, whose walls scatter every phonon, it is 0.90 W/(m K), or 98% as much. That includes 0.52 W/(m K) of tunnelling, which was calculated again with the walls' scattering added to the modes' widths. Of the heat in those grains, tunnelling aside, half is carried below 44 cm⁻¹ and nine tenths below 176, and the lowest three branches carry 54%. With tunnelling, the conductivity within such a grain is 1.06 W/(m K) along a, 1.06 along b and 0.59 along c. Tunnelling isn't calculated again for the mean values without four-phonon scattering and with one isotope of each element, but is held at 0.52 W/(m K).", "By the fitted force constants, the lowest optical mode at Γ is 46 cm⁻¹, moving the atoms mostly perpendicular to c, with 41% of its kinetic energy on F, 35% on Ru and 24% on Zn; and the lowest mode of the waves that double the cell, at A, is 31 cm⁻¹, moving the atoms mostly perpendicular to c, with 32% of its kinetic energy on F, 28% on Ru, 23% on Ag and 18% on Zn. Under 40 cm⁻¹ the fit can be off by tens of cm⁻¹, and can hide a weak instability. A mode can be low because its atoms are heavy, so these shares needn't show which atom is held most loosely.", "At 600 K its phonons are strongly damped. Heat then also shifts their frequencies, which is left out, and can change the value by a third or more.", "Its harmonic spectrum, by frozen waves, isn't settled, since in the runs for the forces the crystal didn't keep the energy or the gap with which it relaxed. So its stability isn't known, and the same may have spoilt the numbers here.", "The remaining notes are on the crystal's structure and ground state.", "The magnetic order is undecided, since the states that were compared may fill their orbitals differently.", "Without a U, the gap in r²SCAN of a compound with moments on an open d shell can be several times too narrow.", "The ground state leaves out spin–orbit coupling, which is strong on Ru, and can change or remove the moments, and with them the order and any gap."]}, "run_times": {"this_property": ["Drawing of randomly displaced supercells: 2 s on 4 vCPUs (AMD EPYC).", "r²SCAN single point, 82 runs (spin-polarised): from 29 s (54 atoms, 2×2×2 k-mesh) to 6.1 min (90 atoms, 2×2×2 k-mesh) on 16 vCPUs, summing to 2.3 h.", "PBEsol+U single point, 4 runs (18 atoms, spin-polarised): from 15 s (24 k-points, light settings) to 27 s (42 k-points) on 4 vCPUs (AMD EPYC), summing to 82 s.", "PBEsol+U search for the lowest filling of the orbitals, 2 runs (18 atoms, 12 k-points, spin-polarised, light settings): 13 to 88 s each on 4 vCPUs.", "PBEsol+U relaxation, 2 runs (18 atoms, spin-polarised): 18 s (42 k-points, 5 steps) and 23 s (168 k-points, 2 steps) on 16 vCPUs (AMD EPYC).", "PBEsol+U single point with band energies, 2 runs (18 atoms, 168 k-points, spin-polarised): 26 s (bands at 10 k-points) and 34 s (bands at 72 k-points) on 16 vCPUs.", "PBEsol+U DFPT permittivity and Born charges with their ground state (18 atoms, 60 k-points, 240-point k-mesh for the field's response in a reduced basis, spin-polarised): 5.8 min on 16 vCPUs (AMD EPYC).", "phono3py and FourPhonon, phonon Boltzmann transport with three-phonon scattering and randomly sampled four-phonon processes, after a fit of force constants to given forces (18 atoms, 405 three-phonon q-points): 3.6 min on 16 vCPUs (Intel Xeon).", "Together these used 41 vCPU-hours."]}}